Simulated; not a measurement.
{"material": "amorphous Sb₄₈Ge₅Se₄₇", "nominal_atomic_percent": {"Ge": 5.0, "Sb": 48.0, "Se": 47.0}, "how_its_cells_were_made": "A learned potential (a NEP) cooled 6 melts of about 100 atoms (starting temperature 1200 K) at 0.7 to 2.1 K/ps, under 0.3 GPa, and another, PET-MAD, annealed them. VASP, in r²SCAN+rVV10 without spin, then relaxed each glass's atoms and volume at 0 K. The melts were cooled under a load, which was chosen to bring six trial glasses near their measured densities. So fast a quench leaves more disorder than a real glass has, and the composition may really crystallise or unmix.", "cells": 6, "density": {"method": "The volume that VASP's r²SCAN+rVV10 gave after the learned potential's quench.", "known_error": "It was about 4% under the measured density in 32 chalcogenide glasses and films.", "g_per_cm3": 5.39}, "thermal_conductivity": {"method": "Calculated by the harmonic theory of Allen and Feldman, in r²SCAN+rVV10 without spin, by our plane-wave PAW DFT code. That relaxed each cell's atoms again at its volume, to 0.003 eV/Å, and found its force constants by perturbation theory, at 300 eV and Γ. They were interpolated to 4×4×4 wavevectors, with the long-ranged forces of the Born charges. Those forces are left out in cells 2 and 6, and the levels there are smeared by 0.05 eV. A mode's diffusivity sums its couplings to the others by the heat flux, and we gave that sum's delta function a Gaussian's standard deviation of 0.33 to 0.34 meV, which is four spacings of the lower half of the modes. The modes have Bose–Einstein statistics, and the structure is frozen at every temperature. Anharmonicity, the long free paths of sound waves, any electrons' heat and a film's interfaces are left out.", "known_error": "It usually reads low, and it failed its check on changes. For about 35 chalcogenide glasses and films at room temperature, it gave a median of about 0.75 of the measured value, and 0.6 to 1.15 for eight in ten. Most bulk selenides read about 0.7, as did Ge₂Sb₂Te₅, the best-measured film, while one laboratory's films and two Te-rich glasses mostly read high. It followed the changes among bulk Ge–Ga–Se glasses, but among like tellurides it did worse than assuming none. Other temperatures are unchecked, and many such glasses soften or crystallise below 600 K.", "numerical_tests": "In tests on about ten chalcogenide cells, another k-point moved the value at 300 K by up to 4%, and the recommended 500 eV by about 1% at most. Leaving out the Born charges' forces lowered it by 2 to 6%. VASP's force constants, with our own sum, gave 7% more in one cell. Twice the atoms moved GeSe₂'s by −1 ± 3%.", "cautions": ["Some of these results are doubtful; see the notes after them."], "at_300_k_w_per_m_k": 0.166, "its_standard_error_over_the_cells": 0.002, "by_cell_at_300_k_w_per_m_k": {"1": 0.166, "2": 0.169, "3": 0.174, "4": 0.16, "5": 0.164, "6": 0.165}, "thermal_diffusivity_at_300_k_mm2_per_s": 0.127, "by_temperature_w_per_m_k": {"100 K": 0.152, "150 K": 0.161, "200 K": 0.164, "250 K": 0.165, "300 K": 0.166, "400 K": 0.167, "500 K": 0.168, "600 K": 0.168}, "notes_on_the_results": {"cautions": ["In cell 2, some interpolated modes away from Γ are imaginary, and are left out.", "In cell 2, halving or doubling the Gaussian changes the value at 100 K by 10%.", "Cell 2: Its response to a field was very uneven, or off by over 10% by the program's estimate, so it was run again without the field."]}}, "minimum_thermal_conductivity": {"method": "Cahill and Pohl's formula, for comparison, with the speeds of sound from Voigt's averages of VASP's r²SCAN+rVV10 elastic constants. For those a learned potential proposed how the ions follow a strain.", "known_error": "It reads high. For about 35 chalcogenides, the value at 300 K was a median 1.3 times the measured one, and 1.1 to 2.1 for eight in ten. Such cells' Young's moduli average about 14% under the measured ones, so the speeds are probably a little low.", "longitudinal_and_transverse_speeds_km_per_s": [2.35, 1.25], "at_300_k_w_per_m_k": 0.27, "at_high_temperature_w_per_m_k": 0.28}, "thermodynamics": {"method": "Our harmonic sums over the same r²SCAN+rVV10 modes of our DFT code, at constant volume.", "known_error": "They weren't checked against measurements. They leave out anharmonicity, expansion, the glass transition and the configurational entropy.", "heat_capacity_j_per_g_k": {"100 K": 0.195, "150 K": 0.222, "200 K": 0.234, "250 K": 0.24, "300 K": 0.243, "400 K": 0.247, "500 K": 0.248, "600 K": 0.249}, "vibrational_entropy_at_300_k_j_per_k_and_mole_of_atoms": 45.1, "zero_point_energy_mev_per_atom": 21.6}, "vibrations": {"method": "Our sums over the same harmonic r²SCAN+rVV10 modes and Allen–Feldman diffusivities of our DFT code, with the cells pooled. A participation ratio is 1 where all atoms share a mode's energy equally.", "known_error": "They weren't checked against measurements. In four cells of various glasses, VASP's wavenumbers agreed within about 5 cm⁻¹ (root mean square). So small a cell describes the lowest band poorly, and overstates a localised mode's participation ratio.", "columns": ["per cent of the modes", "their mean diffusivity in mm²/s", "per cent of the conductivity at 300 K", "their mean participation ratio at Γ", "per cent of the infrared intensity at Γ, by the Born charges of cells 1, 3, 4 and 5"], "by_wavenumber_per_cm": {"0 to 20": [2.5, 0.569, 11.4, 0.39, 0.7], "20 to 40": [9.8, 0.297, 23.7, 0.5, 3.1], "40 to 60": [13.1, 0.209, 22.1, 0.5, 4.5], "60 to 80": [13.3, 0.156, 16.8, 0.45, 6.7], "80 to 100": [10.9, 0.111, 9.7, 0.4, 10.0], "100 to 120": [6.8, 0.071, 3.8, 0.27, 9.2], "120 to 140": [5.0, 0.045, 1.8, 0.15, 9.2], "140 to 160": [8.9, 0.044, 3.1, 0.18, 14.1], "160 to 180": [8.4, 0.043, 2.8, 0.18, 13.1], "180 to 200": [8.4, 0.045, 2.9, 0.17, 13.0], "200 to 220": [7.3, 0.032, 1.7, 0.14, 7.3], "220 to 240": [2.3, 0.009, 0.2, 0.06, 2.4], "240 to 260": [1.1, 0.003, 0.0, 0.03, 2.1], "260 to 280": [1.6, 0.003, 0.0, 0.03, 3.1], "280 to 300": [0.7, 0.002, 0.0, 0.03, 1.5], "300 to 320": [0.1, 0.0, 0.0, 0.02, 0.0]}}, "dielectric_response": {"method": "Perturbation theory in r²SCAN+rVV10 by our DFT code, on one shifted k-point, with the ions' part from the harmonic modes at Γ. One soft mode can dominate that part in a cell, so these are medians over cells 1, 3, 4 and 5.", "known_error": "These weren't checked against measurements, and defect levels in a quenched cell's gap can inflate them. In 99 chalcogenide cells the electronic constant was a median 6% above that of a method in VASP, and the static one 9%. In cells 1, 3, 4 and 5, the program warned that the k-points may be too few for this response.", "electronic_dielectric_constant": 14.3, "static_dielectric_constant": 31.7, "mean_born_charges_e": {"Ge": 2.3, "Sb": 2.0, "Se": -2.3}}, "notes_on_the_results": {"remarks": ["1 of the 6 melts showed Bragg peaks at first, and ended amorphous only when cooled again, faster."]}, "run_times": ["r²SCAN+rVV10 relaxation, perturbation theory with a field and Allen–Feldman sums in our DFT code, 5 runs (100 atoms): 869 to 1,299 s each on 16 vCPUs (AMD EPYC).", "r²SCAN+rVV10 relaxation, perturbation theory and Allen–Feldman sums in our DFT code, 2 runs (100 atoms): 979 to 1,065 s each on 16 vCPUs (AMD EPYC)."]}